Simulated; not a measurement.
{"formula": "Eu2Mo4O15", "space_group": "P-1", "property": "band gap", "method": {"name": "HSE06, without phonons or spin–orbit coupling", "program": "dft", "known_error": "We have no test on trivalent europium, whose empty 4f level may set the gap, and in our tests on three chalcogenides of divalent europium, whose gaps start from 4f levels, HSE06 was 1 to 1.5 eV narrower than the measured gap."}, "notes": ["HSE06 with spin–orbit coupling isn't set up here for magnets.", "Spin–orbit coupling, which is left out, splits a partly filled f shell, and may change this gap markedly.", "Coordinates of k are in the reciprocal axes of the conventional cell.", "The remaining notes are on the crystal's structure and ground state.", "r²SCAN puts Eu's filled 4f levels too high, which narrows the gap of a compound of divalent Eu or closes it, and its volume can be 5% too small. It also binds trivalent Eu too weakly, by about 0.6 eV for each Eu atom beyond its usual error, in our test against measurement.", "r²SCAN can choose the wrong magnetic order, or give one to a crystal that really has none."], "caution": "The crystal's structure or ground state is in some doubt; see the notes after the results.", "structure": {"cell": {"a": 9.366, "b": 10.968, "c": 11.5, "alpha": 104.55, "beta": 109.22, "gamma": 108.76}, "sites": [["Eu", "2i", 0.2136, 0.5561, 0.5888], ["Eu", "2i", 0.2354, 0.7236, 0.1765], ["Eu", "2i", 0.3345, 0.1596, 0.7984], ["Mo", "2i", 0.0689, 0.3699, 0.2023], ["Mo", "2i", 0.0847, 0.8113, 0.4481], ["Mo", "2i", 0.0888, 0.0331, 0.1819], ["Mo", "2i", 0.2668, 0.4836, 0.919], ["Mo", "2i", 0.4148, 0.2771, 0.5181], ["Mo", "2i", 0.4767, 0.0645, 0.1337], ["O", "1a", 0, 0, 0], ["O", "2i", 0.033, 0.4393, 0.3414], ["O", "2i", 0.0335, 0.6622, 0.4919], ["O", "2i", 0.0534, 0.4214, 0.8852], ["O", "2i", 0.0939, 0.0024, 0.8002], ["O", "2i", 0.1036, 0.2003, 0.6661], ["O", "2i", 0.1095, 0.8803, 0.1681], ["O", "2i", 0.1165, 0.7125, 0.9483], ["O", "2i", 0.149, 0.2456, 0.2255], ["O", "2i", 0.1885, 0.9664, 0.5926], ["O", "2i", 0.2215, 0.508, 0.1959], ["O", "2i", 0.2243, 0.8054, 0.3772], ["O", "2i", 0.2455, 0.1188, 0.3801], ["O", "2i", 0.2907, 0.5184, 0.7836], ["O", "2i", 0.3258, 0.1088, 0.1652], ["O", "2i", 0.3365, 0.3573, 0.9457], ["O", "2i", 0.3336, 0.7879, 0.7529], ["O", "2i", 0.341, 0.4034, 0.5483], ["O", "2i", 0.3817, 0.6457, 0.0646], ["O", "2i", 0.4151, 0.0587, 0.9605], ["O", "2i", 0.4168, 0.6644, 0.5213], ["O", "2i", 0.4551, 0.9266, 0.1979], ["O", "2i", 0.474, 0.235, 0.6601]], "relaxed_in": "r²SCAN", "starting_structure": "a measured one from the Crystallography Open Database"}, "values": {"band_gap_eV": 2.87, "gap_type": "direct", "valence_top_at": "zone-boundary point k = (0.5, 0, −0.5)", "conduction_bottom_at": "zone-boundary point k = (0.5, 0, −0.5)", "least_direct_gap_eV": 2.87, "band_gap_with_spin_orbit_eV": null}, "ground_state": {"method": "r²SCAN", "program": "dft", "energy_above_hull_meV_per_atom": 2, "band_gap_eV": 0.41, "magnetic_order": "ferromagnetic", "kind_of_order_is_decided_in_this_method": false}, "notes_on_the_results": {"notes": ["Both edges belong to the majority spin.", "The conduction bands are as low at the zone-boundary point k = (0, 0.5, 0), to within 0.01 eV.", "The remaining notes are on the crystal's structure and ground state.", "Its Eu has a moment of about 6 μB, which marks it as trivalent, or nearly so. The real trivalent ion has no moment in its ground state, since its orbital moment, which is left out here, cancels its spin. r²SCAN also puts its one empty majority-spin 4f level at or just above the Fermi level, which closes any real gap or makes it far too narrow.", "The magnetic order is undecided, since the lowest states are too close to rank with confidence."]}, "run_times": {"this_property": ["HSE06 single point with band energies (63 atoms, 4 k-points, bands at 7 k-points, spin-polarised): 3.0 min on 32 vCPUs (Intel Xeon)."]}}